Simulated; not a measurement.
{"formula": "PrRhIn5", "space_group": "P4/mmm", "property": "electric field gradients and quadrupole couplings", "method": {"name": "r²SCAN", "program": "our DFT code", "known_error": "In our tests on 74 crystals, 83 quadrupole couplings of various elements lay typically 10% from the measured ones, and within 25% four times in five, though small ones can be far off."}, "notes": ["The gradients are for atoms at rest. Vzz is the tensor's principal value of largest size. A coupling is the size of eQVzz/h, for the isotope's tabulated quadrupole moment Q (Stone, IAEA, INDC(NDS)-0833, 2021). A site's number counts its element's sites in the structure's order.", "Spin–orbit coupling is left out, which can move the gradients at and beside In. In our tests it moved some heavy elements' by next to nothing, and Bi's in Bi₂Se₃ by over half.", "In our tests on five metals of lanthanides with 4f in the core, each relaxed in both codes, our DFT code's and VASP's gradients at atoms other than the lanthanide and Pt differed by up to a quarter, and small ones and their asymmetries by more.", "Any hyperfine field from the 4f moments of Pr is left out.", "The remaining notes are on the crystal's structure and ground state.", "Pr is calculated as trivalent, with its 4f electrons held in the core, so their moment and levels are left out. Its PAW file is pslibrary's, regenerated with an added f projector that was set by agreement with VASP."], "caution": "Some of these results are doubtful; see the notes after them.", "structure": {"cell": {"a": 4.671, "c": 7.599}, "sites": [["Pr", "1a", 0, 0, 0], ["Rh", "1b", 0, 0, 0.5], ["In", "1c", 0.5, 0.5, 0], ["In", "4i", 0, 0.5, 0.3068]], "relaxed_in": "r²SCAN", "starting_structure": "a calculated one from the Materials Project"}, "values": {"sites": {"Pr": {"Vzz_1e21_V_per_m2": null}, "Rh": {"Vzz_1e21_V_per_m2": -0.48, "asymmetry": 0.0}, "In1": {"Vzz_1e21_V_per_m2": 8.09, "asymmetry": 0.0, "Vzz_axis": "along c", "isotope": "115In", "quadrupole_coupling_size_MHz": 151, "highest_NQR_line_MHz": 25.2}, "In2": {"Vzz_1e21_V_per_m2": 20.5, "asymmetry": 0.43, "Vzz_axis": "at right angles to c", "isotope": "115In", "quadrupole_coupling_size_MHz": 383, "highest_NQR_line_MHz": 62.8}}}, "ground_state": {"method": "r²SCAN", "program": "our DFT code", "energy_above_hull_meV_per_atom": 0, "magnetic_order_without_4f_moments": "none"}, "notes_on_the_results": {"notes": ["In 10²¹ V/m², Vzz comes out as −0.58 (asymmetry 0.00) at Pr. That isn't given as a value, since the 4f electrons are frozen as a round shell, which leaves out their own gradient.", "By Löwdin's projections, In1's p orbital along the axis of Vzz holds 0.63 electrons, and the two across it 0.71 each on average; In2's p orbital along the axis of Vzz holds 0.49 electrons, and the two across it 0.73 each on average. These counts move charge from anions to cations, so they compare only between sites with like neighbours, and to about 0.03 electron. In our tests such counts followed large changes of a gradient, but not always those of about 10%.", "At Rh, a coarser mesh of k-points may change the gradient by up to a quarter, or by 0.04 × 10²¹ V/m² where it is small."]}, "run_times": {"this_property": ["Our DFT code, r²SCAN single point with electric field gradients (7 atoms, 2,366 k-points): 20 s on 16 vCPUs (AMD EPYC).", "Our DFT code, r²SCAN single point with electric field gradients (7 atoms, 1,210 k-points): 26 s on 4 vCPUs (AMD EPYC).", "Our DFT code, r²SCAN single point (7 atoms, 512 k-points): 21 s on 4 vCPUs (AMD EPYC).", "Together these used 8.5 vCPU-minutes."]}}